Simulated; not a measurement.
{"series": "Ions by the loss of EtCp from Hf(EtCp)(NMe2)ₙ, in the gas", "what_changes": "the number of NMe2 ligands, n", "about": "These values are gathered from the members' own records, and the series may have further members that aren't given here. A pair of members is compared in the methods that have both. The methods disagree on it if two put it in opposite orders, each by more than any stated margin, and it's otherwise too close to tell if one is within that margin. Signs are counted likewise. A percentage is null where the mean size is within the margin. Agreement between methods doesn't show that they're right.", "quantities": [{"quantity": "the threshold at 0 K of dissociative attachment, with the electron on what is lost, in eV", "methods_and_checks": ["A threshold is the least energy that an electron has to bring for the parts at rest, with no barrier or resonance calculated, and a negative one means that the step gives out energy. Single points in PySCF, in a triple-zeta basis with diffuse functions (quadruple zeta for CCSD(T)), on ωB97X-D3(BJ) structures, with a shared spin–orbit shift and, unless the value is vertical, zero-point energy. A member may never have been made. Each ion has the lowest form that any start reached. Other isomers weren't searched for, and may lie lower. Thresholds of attachment aren't checked against measurements."], "members": [{"member": "e⁻ + Hf(EtCp) → Hf + EtCp⁻", "note": "In the reference determinant of CCSD(T), Hf(EtCp) is a mixture of spins (⟨S²⟩ is 0.96, against 0.75 for a pure doublet), which makes CCSD(T) and B2GP-PLYP-D3(BJ) less sure. One determinant may give only part of the spin–orbit lowering of the free Hf, so thresholds that produce it may be too high.", "ωB97M-V": 2.49, "PBE0-D3(BJ)": 2.61, "r²SCAN-D4": 2.63, "B2GP-PLYP-D3(BJ)": 2.55, "CCSD(T)": 2.62}, {"member": "e⁻ + Hf(EtCp)(NMe2) → Hf(NMe2) + EtCp⁻", "note": "In ωB97M-V, Hf(EtCp)(NMe2) is a mixture of spins (⟨S²⟩ is 0.30, against 0.00 for a pure singlet), and no energy is corrected for that.", "ωB97M-V": 2.49, "PBE0-D3(BJ)": 2.5, "r²SCAN-D4": 2.52, "B2GP-PLYP-D3(BJ)": 2.5}, {"member": "e⁻ + Hf(EtCp)(NMe2)2 → Hf(NMe2)2 + EtCp⁻", "ωB97M-V": 2.51, "PBE0-D3(BJ)": 2.62, "r²SCAN-D4": 2.78, "B2GP-PLYP-D3(BJ)": 2.6}, {"member": "e⁻ + Hf(EtCp)(NMe2)3 → Hf(NMe2)3 + EtCp⁻", "ωB97M-V": 2.79, "PBE0-D3(BJ)": 2.57, "r²SCAN-D4": 2.48, "B2GP-PLYP-D3(BJ)": 2.78}], "agreement": {"margin": 0.05, "all methods": {"on_each_member's_sign": {"agree": 4, "disagree": 0}, "on_each_pair's_order": {"agree": 0, "disagree": 2, "too_close_to_tell": 4}}, "PBE0-D3(BJ) against ωB97M-V": {"on_each_member's_sign": {"agree": 4, "disagree": 0}, "on_each_pair's_order": {"agree": 1, "disagree": 0, "too_close_to_tell": 5}, "mean_difference": 0.005, "mean_absolute_difference_as_percent_of_the_mean_size": 4.5, "mean_absolute_difference_in_changes_between_members_as_percent_of_their_mean_size": 121.7}, "r²SCAN-D4 against ωB97M-V": {"on_each_member's_sign": {"agree": 4, "disagree": 0}, "on_each_pair's_order": {"agree": 0, "disagree": 2, "too_close_to_tell": 4}, "mean_difference": 0.0325, "mean_absolute_difference_as_percent_of_the_mean_size": 7.3, "mean_absolute_difference_in_changes_between_members_as_percent_of_their_mean_size": 201.1}, "B2GP-PLYP-D3(BJ) against ωB97M-V": {"on_each_member's_sign": {"agree": 4, "disagree": 0}, "on_each_pair's_order": {"agree": 3, "disagree": 0, "too_close_to_tell": 3}, "mean_difference": 0.0375, "mean_absolute_difference_as_percent_of_the_mean_size": 1.7, "mean_absolute_difference_in_changes_between_members_as_percent_of_their_mean_size": 38.0}}}, {"quantity": "the threshold at 0 K of dissociative ionisation, in eV", "methods_and_checks": ["A threshold is the least energy that an electron has to bring for the parts at rest, with no barrier or resonance calculated, and a negative one means that the step gives out energy. Single points in PySCF, in a triple-zeta basis with diffuse functions (quadruple zeta for CCSD(T)), on ωB97X-D3(BJ) structures, with a shared spin–orbit shift and, unless the value is vertical, zero-point energy. A member may never have been made. Each ion has the lowest form that any start reached. Other isomers weren't searched for, and may lie lower. The check that follows covers only the members that are marked as within it. On 16 measured thresholds of dissociative ionisation (of halomethanes, three hydrides and three carbonyls), ωB97M-V is off by a mean of 0.25 eV (2.1%), which passes the limit of 3% that was set beforehand, as do its trends."], "members": [{"member": "e⁻ + Hf(EtCp) → Hf⁺ + EtCp + 2 e⁻", "note": "In the reference determinant of CCSD(T), Hf(EtCp) is a mixture of spins (⟨S²⟩ is 0.96, against 0.75 for a pure doublet), which makes CCSD(T) and B2GP-PLYP-D3(BJ) less sure. In ωB97M-V, Hf⁺ is a mixture of spins (⟨S²⟩ is 0.91, against 0.75 for a pure doublet), and no energy is corrected for that. Its own record has more doubts.", "ωB97M-V": 10.61, "PBE0-D3(BJ)": 10.8, "r²SCAN-D4": 10.75, "B2GP-PLYP-D3(BJ)": 10.78, "CCSD(T)": 10.78}, {"member": "e⁻ + Hf(EtCp)(NMe2) → Hf(NMe2)⁺ + EtCp + 2 e⁻", "note": "In ωB97M-V, Hf(EtCp)(NMe2) is a mixture of spins (⟨S²⟩ is 0.30, against 0.00 for a pure singlet), and no energy is corrected for that.", "ωB97M-V": 10.05, "PBE0-D3(BJ)": 10.02, "r²SCAN-D4": 9.98, "B2GP-PLYP-D3(BJ)": 10.04}, {"member": "e⁻ + Hf(EtCp)(NMe2)2 → Hf(NMe2)2⁺ + EtCp + 2 e⁻", "ωB97M-V": 10.05, "PBE0-D3(BJ)": 9.84, "r²SCAN-D4": 9.79, "B2GP-PLYP-D3(BJ)": 10.05}, {"member": "e⁻ + Hf(EtCp)(NMe2)3 → Hf(NMe2)3⁺ + EtCp + 2 e⁻", "ωB97M-V": 9.68, "PBE0-D3(BJ)": 9.42, "r²SCAN-D4": 9.3, "B2GP-PLYP-D3(BJ)": 9.68}], "agreement": {"margin": 0.05, "all methods": {"on_each_member's_sign": {"agree": 4, "disagree": 0}, "on_each_pair's_order": {"agree": 5, "disagree": 0, "too_close_to_tell": 1}}, "PBE0-D3(BJ) against ωB97M-V": {"on_each_member's_sign": {"agree": 4, "disagree": 0}, "on_each_pair's_order": {"agree": 5, "disagree": 0, "too_close_to_tell": 1}, "mean_difference": -0.0775, "mean_absolute_difference_as_percent_of_the_mean_size": 1.7, "mean_absolute_difference_in_changes_between_members_as_percent_of_their_mean_size": 54.8}, "r²SCAN-D4 against ωB97M-V": {"on_each_member's_sign": {"agree": 4, "disagree": 0}, "on_each_pair's_order": {"agree": 5, "disagree": 0, "too_close_to_tell": 1}, "mean_difference": -0.143, "mean_absolute_difference_as_percent_of_the_mean_size": 2.1, "mean_absolute_difference_in_changes_between_members_as_percent_of_their_mean_size": 62.7}, "B2GP-PLYP-D3(BJ) against ωB97M-V": {"on_each_member's_sign": {"agree": 4, "disagree": 0}, "on_each_pair's_order": {"agree": 5, "disagree": 0, "too_close_to_tell": 1}, "mean_difference": 0.04, "mean_absolute_difference_as_percent_of_the_mean_size": 0.4, "mean_absolute_difference_in_changes_between_members_as_percent_of_their_mean_size": 19.4}}}, {"quantity": "the threshold at 0 K of dissociative attachment, with the electron on what remains, in eV", "methods_and_checks": ["A threshold is the least energy that an electron has to bring for the parts at rest, with no barrier or resonance calculated, and a negative one means that the step gives out energy. Single points in PySCF, in a triple-zeta basis with diffuse functions (quadruple zeta for CCSD(T)), on ωB97X-D3(BJ) structures, with a shared spin–orbit shift and, unless the value is vertical, zero-point energy. A member may never have been made. Each ion has the lowest form that any start reached. Other isomers weren't searched for, and may lie lower. Thresholds of attachment aren't checked against measurements."], "members": [{"member": "e⁻ + Hf(EtCp)(NMe2)2 → Hf(NMe2)2⁻ + EtCp", "ωB97M-V": 4.27, "PBE0-D3(BJ)": 4.14, "r²SCAN-D4": 4.1, "B2GP-PLYP-D3(BJ)": 4.39}, {"member": "e⁻ + Hf(EtCp)(NMe2)3 → Hf(NMe2)3⁻ + EtCp", "ωB97M-V": 4.34, "PBE0-D3(BJ)": 4.08, "r²SCAN-D4": 3.97, "B2GP-PLYP-D3(BJ)": 4.3}], "agreement": {"margin": 0.05, "all methods": {"on_each_member's_sign": {"agree": 2, "disagree": 0}, "on_each_pair's_order": {"agree": 0, "disagree": 1}}, "PBE0-D3(BJ) against ωB97M-V": {"on_each_member's_sign": {"agree": 2, "disagree": 0}, "on_each_pair's_order": {"agree": 0, "disagree": 1}, "mean_difference": -0.195, "mean_absolute_difference_as_percent_of_the_mean_size": 4.5, "mean_absolute_difference_in_changes_between_members_as_percent_of_their_mean_size": 185.7}, "r²SCAN-D4 against ωB97M-V": {"on_each_member's_sign": {"agree": 2, "disagree": 0}, "on_each_pair's_order": {"agree": 0, "disagree": 1}, "mean_difference": -0.27, "mean_absolute_difference_as_percent_of_the_mean_size": 6.3, "mean_absolute_difference_in_changes_between_members_as_percent_of_their_mean_size": 285.7}, "B2GP-PLYP-D3(BJ) against ωB97M-V": {"on_each_member's_sign": {"agree": 2, "disagree": 0}, "on_each_pair's_order": {"agree": 0, "disagree": 1}, "mean_difference": 0.04, "mean_absolute_difference_as_percent_of_the_mean_size": 1.9, "mean_absolute_difference_in_changes_between_members_as_percent_of_their_mean_size": 228.6}}}]}